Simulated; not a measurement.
{"formula": "Ni3P", "space_group": "I-4", "property": "shifts of the vibrations at Γ with pressure", "method": {"name": "harmonic modes at Γ, from force constants by perturbation theory in r²SCAN, in cells with 2% less and more volume, with the shape and atoms relaxed", "program": "The DFT code, with our own scripts for the modes and their slopes", "known_error": "In our only test on a metal, Sb, the slope was nearly twice the measured one, while in 14 insulators without moments, half of 62 measured slopes, all under 10 cm⁻¹ per GPa, were met within 0.4."}, "notes": ["A Grüneisen parameter is −d ln ν/d ln V, and a slope is that times the frequency over the bulk modulus, both at zero pressure and 0 K.", "In our tests, two codes' Grüneisen parameters differed by up to 0.15 for lines above 170 cm⁻¹, and mostly by up to 0.4 for those from 90 to 150, and none under 90 was compared. For a line near 90 cm⁻¹ that pressure softens fast, they were −5.9 and −4.4.", "The k-points can move a metal's low modes far: in our tests a denser mesh raised one by half in one metal, and made a large imaginary one real in another."], "caution": "Some of these results are doubtful; see the notes after them.", "structure": {"cell": {"a": 8.866, "c": 4.328}, "sites": [["Ni", "8g", 0.0327, 0.1344, 0.2264], ["Ni", "8g", 0.0768, 0.6118, 0.0084], ["Ni", "8g", 0.1675, 0.7204, 0.4953], ["P", "8g", 0.0487, 0.2149, 0.7309]], "relaxed_in": "r²SCAN", "starting_structure": "a measured one from the Crystallography Open Database"}, "values": {"highest_mode_slope_cm-1_per_GPa": 3.4, "highest_mode_gruneisen_parameter": 1.79, "least_gruneisen_parameter_of_modes_from_50_cm-1": 1.52, "modes": [{"frequency_cm-1": 99, "symmetry": "A", "allowed_in": "Raman", "gruneisen_parameter": 1.8, "slope_cm-1_per_GPa": 0.8, "kinetic_energy_and_motion": "Ni 84%, P 16%"}, {"frequency_cm-1": 109, "symmetry": "E", "allowed_in": "Raman and infrared", "gruneisen_parameter": 1.9, "slope_cm-1_per_GPa": 0.9, "kinetic_energy_and_motion": "Ni 96%"}, {"frequency_cm-1": 124, "symmetry": "E", "allowed_in": "Raman and infrared", "gruneisen_parameter": 2.3, "slope_cm-1_per_GPa": 1.3, "kinetic_energy_and_motion": "Ni 92%"}, {"frequency_cm-1": 132, "symmetry": "B", "allowed_in": "Raman and infrared", "gruneisen_parameter": 2.7, "slope_cm-1_per_GPa": 1.6, "kinetic_energy_and_motion": "Ni 88%"}, {"frequency_cm-1": 143, "symmetry": "E", "allowed_in": "Raman and infrared", "gruneisen_parameter": 2.3, "slope_cm-1_per_GPa": 1.5, "kinetic_energy_and_motion": "Ni 94%"}, {"frequency_cm-1": 147, "symmetry": "A", "allowed_in": "Raman", "gruneisen_parameter": 1.9, "slope_cm-1_per_GPa": 1.2, "kinetic_energy_and_motion": "Ni 92%"}, {"frequency_cm-1": 148, "symmetry": "B", "allowed_in": "Raman and infrared", "gruneisen_parameter": 2.5, "slope_cm-1_per_GPa": 1.7, "kinetic_energy_and_motion": "Ni 95%"}, {"frequency_cm-1": 157, "symmetry": "A", "allowed_in": "Raman", "gruneisen_parameter": 2.1, "slope_cm-1_per_GPa": 1.5, "kinetic_energy_and_motion": "Ni 95%"}, {"frequency_cm-1": 165, "symmetry": "B", "allowed_in": "Raman and infrared", "gruneisen_parameter": 2.4, "slope_cm-1_per_GPa": 1.8, "kinetic_energy_and_motion": "Ni 96%"}, {"frequency_cm-1": 166, "symmetry": "E", "allowed_in": "Raman and infrared", "gruneisen_parameter": 2.3, "slope_cm-1_per_GPa": 1.7, "kinetic_energy_and_motion": "Ni 98%"}, {"frequency_cm-1": 172, "symmetry": "A", "allowed_in": "Raman", "gruneisen_parameter": 2.55, "slope_cm-1_per_GPa": 2.0, "kinetic_energy_and_motion": "Ni 99%"}, {"frequency_cm-1": 177, "symmetry": "B", "allowed_in": "Raman and infrared", "gruneisen_parameter": 1.77, "slope_cm-1_per_GPa": 1.4, "kinetic_energy_and_motion": "Ni 93%"}, {"frequency_cm-1": 190, "symmetry": "E", "allowed_in": "Raman and infrared", "gruneisen_parameter": 2.17, "slope_cm-1_per_GPa": 1.9, "kinetic_energy_and_motion": "Ni 93%"}, {"frequency_cm-1": 195, "symmetry": "A", "allowed_in": "Raman", "gruneisen_parameter": 2.32, "slope_cm-1_per_GPa": 2.1, "kinetic_energy_and_motion": "Ni 97%"}, {"frequency_cm-1": 202, "symmetry": "E", "allowed_in": "Raman and infrared", "gruneisen_parameter": 1.73, "slope_cm-1_per_GPa": 1.6, "kinetic_energy_and_motion": "Ni 92%"}, {"frequency_cm-1": 215, "symmetry": "A", "allowed_in": "Raman", "gruneisen_parameter": 1.83, "slope_cm-1_per_GPa": 1.8, "kinetic_energy_and_motion": "Ni 79%, P 21%"}, {"frequency_cm-1": 220, "symmetry": "B", "allowed_in": "Raman and infrared", "gruneisen_parameter": 1.52, "slope_cm-1_per_GPa": 1.5, "kinetic_energy_and_motion": "Ni 95%"}, {"frequency_cm-1": 226, "symmetry": "B", "allowed_in": "Raman and infrared", "gruneisen_parameter": 2.36, "slope_cm-1_per_GPa": 2.4, "kinetic_energy_and_motion": "Ni 100%"}, {"frequency_cm-1": 233, "symmetry": "B", "allowed_in": "Raman and infrared", "gruneisen_parameter": 1.97, "slope_cm-1_per_GPa": 2.1, "kinetic_energy_and_motion": "Ni 96%"}, {"frequency_cm-1": 234, "symmetry": "A", "allowed_in": "Raman", "gruneisen_parameter": 2.34, "slope_cm-1_per_GPa": 2.5, "kinetic_energy_and_motion": "Ni 99%"}, {"frequency_cm-1": 237, "symmetry": "E", "allowed_in": "Raman and infrared", "gruneisen_parameter": 2.13, "slope_cm-1_per_GPa": 2.3, "kinetic_energy_and_motion": "Ni 92%"}, {"frequency_cm-1": 240, "symmetry": "A", "allowed_in": "Raman", "gruneisen_parameter": 2.01, "slope_cm-1_per_GPa": 2.2, "kinetic_energy_and_motion": "Ni 93%"}, {"frequency_cm-1": 268, "symmetry": "E", "allowed_in": "Raman and infrared", "gruneisen_parameter": 2.13, "slope_cm-1_per_GPa": 2.6, "kinetic_energy_and_motion": "Ni 96%"}, {"frequency_cm-1": 270, "symmetry": "A", "allowed_in": "Raman", "gruneisen_parameter": 2.04, "slope_cm-1_per_GPa": 2.5, "kinetic_energy_and_motion": "Ni 97%"}, {"frequency_cm-1": 272, "symmetry": "B", "allowed_in": "Raman and infrared", "gruneisen_parameter": 2.09, "slope_cm-1_per_GPa": 2.6, "kinetic_energy_and_motion": "Ni 96%"}, {"frequency_cm-1": 326, "symmetry": "A", "allowed_in": "Raman", "gruneisen_parameter": 2.17, "slope_cm-1_per_GPa": 3.2, "kinetic_energy_and_motion": "P 74%, Ni 26%; stretches Ni–P"}, {"frequency_cm-1": 337, "symmetry": "E", "allowed_in": "Raman and infrared", "gruneisen_parameter": 2.14, "slope_cm-1_per_GPa": 3.3, "kinetic_energy_and_motion": "P 77%, Ni 23%; stretches Ni–P"}, {"frequency_cm-1": 348, "symmetry": "B", "allowed_in": "Raman and infrared", "gruneisen_parameter": 2.25, "slope_cm-1_per_GPa": 3.5, "kinetic_energy_and_motion": "P 72%, Ni 28%; stretches Ni–P"}, {"frequency_cm-1": 363, "symmetry": "B", "allowed_in": "Raman and infrared", "gruneisen_parameter": 1.99, "slope_cm-1_per_GPa": 3.3, "kinetic_energy_and_motion": "P 80%, Ni 20%; stretches Ni–P"}, {"frequency_cm-1": 370, "symmetry": "E", "allowed_in": "Raman and infrared", "gruneisen_parameter": 2.08, "slope_cm-1_per_GPa": 3.5, "kinetic_energy_and_motion": "P 78%, Ni 22%; stretches Ni–P"}, {"frequency_cm-1": 386, "symmetry": "A", "allowed_in": "Raman", "gruneisen_parameter": 2.16, "slope_cm-1_per_GPa": 3.8, "kinetic_energy_and_motion": "P 69%, Ni 31%; stretches Ni–P"}, {"frequency_cm-1": 402, "symmetry": "E", "allowed_in": "Raman and infrared", "gruneisen_parameter": 1.93, "slope_cm-1_per_GPa": 3.5, "kinetic_energy_and_motion": "P 82%, Ni 18%; stretches Ni–P"}, {"frequency_cm-1": 405, "symmetry": "B", "allowed_in": "Raman and infrared", "gruneisen_parameter": 1.79, "slope_cm-1_per_GPa": 3.3, "kinetic_energy_and_motion": "P 90%; stretches Ni–P"}, {"frequency_cm-1": 423, "symmetry": "A", "allowed_in": "Raman", "gruneisen_parameter": 1.79, "slope_cm-1_per_GPa": 3.4, "kinetic_energy_and_motion": "P 91%; stretches Ni–P"}], "bulk_modulus_GPa": 221, "percent_change_of_axes_for_1_percent_of_volume": {"a": 0.33, "c": 0.33}}, "measured": ["Measured: bulk modulus 195 GPa (schreibersite, 298 K, isothermal, third-order Birch-Murnaghan fit, powder and single-crystal data, synchrotron XRD compression).", "Measured: bulk modulus 195 GPa (schreibersite, 298 K, isothermal, 3rd-order Birch-Murnaghan fit, powder and single-crystal data combined, synchrotron XRD compression)."], "ground_state": {"method": "r²SCAN", "program": "dft", "energy_above_hull_meV_per_atom": 0, "magnetic_order": "none"}, "notes_on_the_results": {"notes": ["If it's really a metal, free electrons largely hide the infrared lines.", "A separate calculation of its harmonic spectrum, by frozen waves, found no imaginary mode at its own wavevectors."]}, "run_times": {"this_property": ["r²SCAN relaxation in a fixed cell, 5 runs (16 atoms, 648 k-points): from 31 s (1 step) to 64 s (3 steps) on 16 vCPUs (AMD EPYC), summing to 4.1 min.", "r²SCAN DFPT Γ-point phonons with their ground state, 3 runs (16 atoms, 648 k-points): 2.1 to 2.3 h each on 16 vCPUs (AMD EPYC), summing to 6.5 h.", "Together these used 106 vCPU-hours."]}}